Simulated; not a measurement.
{"formula": "SrCa3Ti4O12", "space_group": "Pm", "property": "Seebeck coefficient against doping and temperature", "of": {"carriers": "electrons"}, "method": {"name": "Boltzmann equation at a constant relaxation time, on HSE06's bands with spin–orbit coupling, as our own script fitted them to its levels and r²SCAN's", "program": "The DFT code and BoltzTraP2 26.3.1", "known_error": "In our only tests with gaps over 1 eV in r²SCAN, on three oxides and TiCoSb, whose gaps reach 2.2 eV, it fell short of all 14 measured coefficients, typically by a third."}, "notes": ["BoltzTraP2 interpolated the bands from 352 k-points that symmetry leaves distinct, and misses further points near the edges by about 2 meV.", "Each mass is that of one parabolic band with as many electrons and the same conductivity or Seebeck coefficient.", "The values without an axis are for grains of all orientations side by side. In so low a symmetry the axes are the conductivity's principal ones, which are found anew at each doping and temperature.", "While one sign of carrier conducts, the coefficient depends on how the relaxation time changes with energy, and not on its length. The second set of values has scattering in proportion to the density of states, which in doped crystals missed measurements by more, nearly always falling short, and sometimes had the wrong sign.", "Doping only moves the Fermi level in the static crystal's bands, which is crude at 10²¹ per cm³. Phonon drag and polarons are left out, and whether the crystal can be so doped or so heated isn't calculated.", "The remaining notes are on the crystal's structure and ground state.", "The gap in r²SCAN is typically 20 to 30% too narrow, by our tests."], "caution": "Some of these results are doubtful; see the notes after them.", "structure": {"cell": {"a": 5.421, "b": 7.679, "c": 5.462, "beta": 89.87}, "sites": [["Sr", "1a", -0.0031, 0, -0.0026], ["Ca", "1a", 0.4854, 0, 0.5129], ["Ca", "1b", 0.497, 0.5, 0.4457], ["Ca", "1b", 0.9851, 0.5, 0.9358], ["Ti", "2c", 0.4865, 0.252, 0.9775], ["Ti", "2c", 0.9892, 0.2535, 0.4719], ["O", "1a", 0.5466, 0, 0.9554], ["O", "1a", 0.926, 0, 0.4778], ["O", "1b", 0.0665, 0.5, 0.4864], ["O", "1b", 0.4225, 0.5, 0.0045], ["O", "2c", 0.2179, 0.2267, 0.7586], ["O", "2c", 0.2865, 0.2126, 0.267], ["O", "2c", 0.7154, 0.291, 0.6954], ["O", "2c", 0.7848, 0.2871, 0.1919]], "relaxed_in": "r²SCAN", "starting_structure": "a calculated one from the Materials Project"}, "values": {"net_doping_per_cm3": [1e+18, 1e+19, 1e+20, 1e+21], "seebeck_coefficient_microvolt_per_K": {"300 K": [-593, -396, -212, -82], "600 K": [-704, -506, -312, -141], "900 K": [-762, -563, -367, -181]}, "seebeck_coefficient_with_scattering_by_density_of_states_microvolt_per_K": {"300 K": [-504, -310, -139, -44], "600 K": [-623, -425, -236, -94], "900 K": [-693, -495, -301, -136]}, "seebeck_coefficient_by_axis_microvolt_per_K": {"best conducting": {"300 K": [-589, -393, -209, -74], "600 K": [-694, -497, -302, -128], "900 K": [-749, -550, -354, -168]}, "second": {"300 K": [-598, -401, -216, -89], "600 K": [-713, -515, -321, -150], "900 K": [-772, -573, -376, -190]}, "third": {"300 K": [-595, -398, -215, -89], "600 K": [-712, -515, -321, -150], "900 K": [-772, -573, -377, -190]}}, "conductivity_over_relaxation_time_1e18_per_ohm_m_s": {"300 K": [0.033, 0.33, 3.3, 30], "600 K": [0.031, 0.31, 3.1, 29], "900 K": [0.03, 0.29, 2.9, 28]}, "conductivity_over_relaxation_time_by_axis_1e18_per_ohm_m_s": {"best conducting": {"300 K": [0.047, 0.47, 4.7, 42], "600 K": [0.043, 0.43, 4.2, 38], "900 K": [0.039, 0.39, 3.8, 35]}, "second": {"300 K": [0.027, 0.27, 2.7, 26], "600 K": [0.027, 0.27, 2.7, 26], "900 K": [0.026, 0.26, 2.6, 26]}, "third": {"300 K": [0.024, 0.24, 2.4, 24], "600 K": [0.024, 0.24, 2.4, 24], "900 K": [0.024, 0.24, 2.4, 23]}}, "fermi_level_above_the_conduction_band_bottom_eV": {"300 K": [-0.1, -0.04, 0.03, 0.15], "600 K": [-0.27, -0.15, -0.03, 0.13], "900 K": [-0.47, -0.29, -0.11, 0.1]}, "conductivity_mass_in_electron_masses": {"300 K": [0.86, 0.86, 0.86, 0.92], "600 K": [0.9, 0.9, 0.91, 0.96], "900 K": [0.95, 0.96, 0.96, 1.0]}, "seebeck_mass_in_electron_masses": {"300 K": [2.2, 2.2, 2.3, 2.9], "600 K": [2.6, 2.6, 2.6, 2.8], "900 K": [2.7, 2.7, 2.7, 2.7]}, "highest_power_factor_over_relaxation_time_1e10_W_per_m_K2_s": {"300 K": 21, "600 K": 58, "900 K": 93}, "doping_at_that_power_factor_per_cm3": {"300 K": 7e+20, "600 K": 1e+21, "900 K": 1e+21}, "seebeck_coefficient_at_that_power_factor_microvolt_per_K": {"300 K": -99, "600 K": -141, "900 K": -181}, "with_a_coefficient_of_at_least_100_microvolt_per_K": {"highest_power_factor_over_relaxation_time_1e10_W_per_m_K2_s": {"300 K": 21}, "doping_at_that_power_factor_per_cm3": {"300 K": 7e+20}, "seebeck_coefficient_at_that_power_factor_microvolt_per_K": {"300 K": -101}}, "gap_of_these_bands_eV": 3.86}, "ground_state": {"method": "r²SCAN", "program": "dft", "energy_above_hull_meV_per_atom": 11, "magnetic_order": "none"}, "notes_on_the_results": {"notes": ["The bands are r²SCAN's, corrected by a fit to HSE06's own levels at 40 k-points. Near the edges the fit misses a point that is left out of it by about 4 meV, on average.", "The bands have a gap of 3.86 eV, against a gap of 2.73 eV in r²SCAN with spin–orbit coupling.", "Within 0.3 eV of their bottom, the conduction bands have minima at Γ (one valley, shared by 2 bands), at the zone-boundary point k = (0.5, 0, 0.5) (one valley, 0.16 eV higher) and at Γ (one valley, 0.16 eV higher). Here k is in the reciprocal axes of the conventional cell. Valleys with a barrier of under 15 meV between them count as one.", "The highest power factor is sought among the dopings of 10¹⁷ to 10²¹ per cm³ that give the coefficient the carriers' own sign, and leave the Fermi level within 0.5 eV of the gap. At 600 and 900 K it is still rising at one of those limits. At 300 K its coefficient is under 100 μV/K in size, so the carriers' own conduction of heat would leave a poor thermoelectric."]}, "run_times": {"this_property": ["r²SCAN+SOC single point with band energies, 8 runs (20 atoms, 36 k-points): from 16 s (bands at 11 k-points) to 59 s (bands at 70 k-points) on 16 vCPUs, summing to 5.9 min.", "Gaussian-process model of a hybrid's correction to the bands, 3 runs: 2 to 4 s each on 4 vCPUs (AMD EPYC), summing to 9 s.", "HSE06+SOC single point with band energies, 4 runs (20 atoms, 3×3×3 k-mesh, light settings): from 85 s to 2.0 min (both of those: bands at 9 k-points) on 32 vCPUs, summing to 7.2 min.", "BoltzTraP2, band interpolation and Boltzmann transport (20 atoms, 38 bands, 352 irreducible k-points): 12 s on 4 vCPUs (AMD EPYC).", "BoltzTraP2, band interpolation and search for valleys (20 atoms, 38 bands, 352 irreducible k-points): 5 s on 4 vCPUs (AMD EPYC).", "Together these used 5.4 vCPU-hours."]}}